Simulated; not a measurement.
{"formula": "V2O3F", "space_group": "C2", "property": "electric field gradients and quadrupole couplings", "method": {"name": "r²SCAN+U (U = 1 eV on V)", "program": "dft", "known_error": "In our tests on 74 crystals, none a known magnet or with a U, 83 quadrupole couplings lay typically 10% from the measured ones, but small ones can be far off, and in four salts with nearly degenerate d orbitals Fe's Mössbauer splittings were mostly 1.6 to 3 times too large."}, "notes": ["The gradients are for atoms at rest. Vzz is the tensor's principal value of largest size. A coupling is the size of eQVzz/h, for the isotope's tabulated quadrupole moment Q (Stone, IAEA, INDC(NDS)-0833, 2021). A site's number counts its element's sites in the structure's order.", "The gradients are those of the magnetic state, whose order, uneven filling of the orbitals or slight distortion can give a site a gradient or an asymmetry that the structure's symmetry forbids. Where it makes a site's atoms differ, the largest is given. An NQR line leaves out the hyperfine field of that order, which would split it.", "The remaining notes are on the crystal's structure and ground state.", "In our tests on oxides, the gap in r²SCAN with a U missed measured ones by 0.5 eV on average, and was about as often too wide as too narrow.", "r²SCAN+U can choose the wrong magnetic order, or give one to a crystal that really has none."], "caution": "Some of these results are doubtful; see the notes after them.", "values": {"sites": {"V1": {"Vzz_1e21_V_per_m2": 12.3, "asymmetry": 0.2, "Vzz_axis": "along b (towards a neighbouring O)", "isotope": "51V", "quadrupole_coupling_size_MHz": 15.5, "highest_NQR_line_MHz": 3.31}, "V2": {"Vzz_1e21_V_per_m2": 12.2, "asymmetry": 0.06, "Vzz_axis": "along b (towards a neighbouring O)", "isotope": "51V", "quadrupole_coupling_size_MHz": 15.3, "highest_NQR_line_MHz": 3.28}, "V3": {"Vzz_1e21_V_per_m2": 7.33, "asymmetry": 0.33, "Vzz_axis": "at 89° to its shortest bond (to O)", "isotope": "51V", "quadrupole_coupling_size_MHz": 9.22, "highest_NQR_line_MHz": 1.95}, "V4": {"Vzz_1e21_V_per_m2": 6.46, "asymmetry": 0.32, "Vzz_axis": "at 90° to its shortest bond (to O)", "isotope": "51V", "quadrupole_coupling_size_MHz": 8.13, "highest_NQR_line_MHz": 1.72}, "V5": {"Vzz_1e21_V_per_m2": 12.6, "asymmetry": 0.18, "Vzz_axis": "along b (towards a neighbouring O)", "isotope": "51V", "quadrupole_coupling_size_MHz": 15.9, "highest_NQR_line_MHz": 3.39}, "O1": {"Vzz_1e21_V_per_m2": 2.56, "asymmetry": 0.94, "isotope": "17O", "quadrupole_coupling_size_MHz": 1.58, "highest_NQR_line_MHz": 0.423}, "O2": {"Vzz_1e21_V_per_m2": 2.34, "asymmetry": 0.93, "isotope": "17O", "quadrupole_coupling_size_MHz": 1.45, "highest_NQR_line_MHz": 0.388}, "O3": {"Vzz_1e21_V_per_m2": -1.68, "asymmetry": 0.4, "isotope": "17O", "quadrupole_coupling_size_MHz": 1.04, "highest_NQR_line_MHz": 0.303}, "O4": {"Vzz_1e21_V_per_m2": -1.77, "asymmetry": 0.41, "isotope": "17O", "quadrupole_coupling_size_MHz": 1.1, "highest_NQR_line_MHz": 0.319}, "O5": {"Vzz_1e21_V_per_m2": -1.64, "asymmetry": 0.46, "isotope": "17O", "quadrupole_coupling_size_MHz": 1.02, "highest_NQR_line_MHz": 0.294}, "O6": {"Vzz_1e21_V_per_m2": -1.64, "asymmetry": 0.32, "isotope": "17O", "quadrupole_coupling_size_MHz": 1.01, "highest_NQR_line_MHz": 0.298}, "O7": {"Vzz_1e21_V_per_m2": 2.64, "asymmetry": 0.95, "isotope": "17O", "quadrupole_coupling_size_MHz": 1.64, "highest_NQR_line_MHz": 0.436}, "F1": {"Vzz_1e21_V_per_m2": -8.61, "asymmetry": 0.4}, "F2": {"Vzz_1e21_V_per_m2": -7.39, "asymmetry": 0.47}, "F3": {"Vzz_1e21_V_per_m2": -8.41, "asymmetry": 0.5}}}, "structure": {"cell": {"a": 8.665, "b": 6.707, "c": 8.656, "beta": 93.16}, "sites": [["V", "2a", 0, 0, 0], ["V", "2b", 0, 0.413, 0.5], ["V", "4c", 0.1248, 0.9582, 0.6256], ["V", "4c", 0.1251, 0.4578, 0.1249], ["V", "4c", 0.2496, 0.414, 0.7503], ["O", "2a", 0, 0.262, 0], ["O", "2b", 0, 0.1529, 0.5], ["O", "4c", 0.0282, 0.4587, 0.7217], ["O", "4c", 0.0281, 0.951, 0.2215], ["O", "4c", 0.2215, 0.9569, 0.0281], ["O", "4c", 0.223, 0.4526, 0.5279], ["O", "4c", 0.2471, 0.1504, 0.7498], ["F", "2a", 0, 0.66, 0], ["F", "2b", 0, 0.7545, 0.5], ["F", "4c", 0.2522, 0.7522, 0.7496]], "relaxed_in": "r²SCAN+U (U = 1 eV on V)", "starting_structure": "a calculated one from the Materials Project"}, "ground_state": {"method": "r²SCAN+U", "program": "dft", "energy_above_hull_meV_per_atom": 2, "magnetic_order": "ferromagnetic"}, "notes_on_the_results": {"notes": ["By Löwdin's projections, V1's d orbitals hold 3.16 electrons, and dxy + dx²−y² − (dxz + dyz)/2 − dz² is +0.56, with z along the axis of Vzz; V2's d orbitals hold 3.16 electrons, and dxy + dx²−y² − (dxz + dyz)/2 − dz² is +0.54, with z along the axis of Vzz; V5's d orbitals hold 3.16 electrons, and dxy + dx²−y² − (dxz + dyz)/2 − dz² is +0.56, with z along the axis of Vzz. These counts move charge from anions to cations, so they compare only between sites with like neighbours, and to about 0.03 electron. A positive imbalance makes Vzz more positive, but uneven p orbitals, which aren't counted, often outweigh it.", "Where the asymmetry is near 1, Vzz's sign and axis say little.", "The remaining notes are on the crystal's structure and ground state.", "The electrons with a U may settle in several states, and this is the lowest that a search found in this cell."]}, "run_times": {"this_property": ["r²SCAN+U single point with electric field gradients (24 atoms, 180 k-points, spin-polarised): 2.6 min on 16 vCPUs (Intel Xeon).", "r²SCAN+U single point (24 atoms, 180 k-points, spin-polarised): 47 s on 16 vCPUs (AMD EPYC).", "Together these used 54 vCPU-minutes."]}}